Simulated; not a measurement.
{"formula": "RbCdSb", "space_group": "P4/nmm", "property": "band gap", "method": {"name": "HSE06, without phonons or spin–orbit coupling, but for the values that name the coupling", "program": "dft", "known_error": "In our tests on 27 semiconductors to which it gave under 1 eV, HSE06 missed the measured gap by 0.2 eV on average."}, "notes": ["The change that spin–orbit coupling makes to the gap is from HSE06 made self-consistent with it.", "In our tests on 16 gaps under 4 eV, HSE06 with the coupling was 0.2 eV narrower than measured on average, and it can be 1 eV narrower in an ionic crystal."], "caution": "Some of these results are doubtful; see the notes after them.", "values": {"band_gap_eV": 0.14, "gap_type": "indirect", "valence_top_at": "Z", "conduction_bottom_at": "Γ", "least_direct_gap_eV": 0.19, "least_direct_gap_at": "Γ", "band_gap_with_spin_orbit_eV": 0.0}, "structure": {"origin_choice": 2, "cell": {"a": 4.869, "c": 8.491}, "sites": [["Rb", "2c", 0.25, 0.25, 0.3449], ["Cd", "2a", 0.75, 0.25, 0], ["Sb", "2c", 0.25, 0.25, 0.7999]], "relaxed_in": "r²SCAN+rVV10", "starting_structure": "a calculated one from the Open Quantum Materials Database"}, "ground_state": {"method": "r²SCAN+rVV10", "program": "dft", "energy_above_hull_meV_per_atom": 0, "band_gap_eV": 0.0, "band_gap_with_spin_orbit_eV": 0.0, "magnetic_order": "none"}, "notes_on_the_results": {"notes": ["With the coupling, any gap is under 0.05 eV.", "The remaining notes are on the crystal's structure and ground state.", "The ground state's bands, in r²SCAN+rVV10, touch or overlap only slightly, and that functional can close a real gap."]}, "run_times": {"this_property": ["HSE06 single point with band energies, 6 runs (6 atoms, 72 k-points): from 23 s (bands at 3 k-points) to 56 s (bands at 6 k-points) on 16 vCPUs (Intel Xeon), summing to 3.3 min.", "HSE06+SOC single point with band energies (6 atoms, 72 k-points, bands at 2 k-points): 3.3 min on 16 vCPUs (Intel Xeon).", "Together these used 1.8 vCPU-hours."]}}